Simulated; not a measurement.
{"material": "amorphous SiO₂/largely crystalline HfO₂ with an oxide layer of 50% Lu and 50% Mo", "family": "dipole layers between amorphous silica and largely crystalline hafnia", "design": {"dopant": "Lu", "codopant": "Mo", "share": 50}, "added_cations_1e14_per_cm2": {"Lu": 3.63, "Mo": 3.63}, "method": "Learned potentials made this structure. NEP89 quenched the two films, and PET-MAD relaxed them, and then, with every mass set to 25 u, melted the middle of the stack at 5000 K, held it at 3200 K for 4.5 ps, cooled it to 1400 K in 9 ps and then to 100 K, and relaxed it. r²SCAN at 500 eV (PAW, Γ point, dipole correction) then relaxed it for up to 12 steps, towards 0.12 eV/Å. Atoms tagged 0 stayed where the potentials put them, and those tagged 2 moved as one body. The undoped stacks' and crystalline oxides' values were calculated beforehand in the DFT code, with the same PAW files. A threshold shift is the vacuum step of a blank, which is the same stack with a layer of HfO₂, less this stack's.", "check_against_measurements": "This method missed its check: for six elements, differences between mean shifts were 0.32 V off, where 0.25 was allowed and predicting no change gives 0.44. That supports a large change's direction, and not its size. The other quantities are unchecked. No measured shift was compared for Lu. No measured shift was compared for Mo.", "limits": "There is no silicon channel, gate metal or fixed charge, and the layer was put at the interface by hand. The potentials have no explicit long-range electrostatics. PET-MAD's energies favour large dipoles more than r²SCAN's do, so it probably exaggerates differences between layers. The slab's free faces can set its gap. The melt's height is fixed by an assumed volume for each oxide, which the added thickness mostly repeats.", "note": "This is one small glass. Its step scatters from glass to glass by 0.6 to 1.2 V, depending on the layer, so only the mean of many is a prediction. A state's shares are as the DFT code divides it among the atoms, and another division would give other shares.", "zero_of_the_shifts": "The blank only adds HfO₂ to HfO₂, which should shift nothing, yet its vacuum step lies 0.26 ± 0.05 V from that of the stack with no layer, for an unknown cause. So the zero of these shifts is unsure by about that much, and those from the blank were mostly more negative than the measured ones. This layer's mean shift is negative from the blank and positive from the stack with no layer, so the calculation doesn't show which way it moves a threshold.", "threshold_shift_of_all_cells_V": {"mean": -0.122, "standard_error": 0.081, "cells": 127, "mean_from_the_stack_with_no_layer": 0.147}, "r2SCAN": {"vacuum_step_hafnia_less_silica_eV": -2.917, "slab_gap_eV": 1.835, "highest_filled_state_shares": {"O": 0.91, "Si": 0.03, "Hf": 0.0, "Lu": 0.05, "Mo": 0.0}, "lowest_empty_state_shares": {"O": 0.37, "Si": 0.01, "Hf": 0.01, "Lu": 0.02, "Mo": 0.59}, "threshold_shift_V": 1.022, "largest_force_left_eV_per_angstrom": 0.107, "dopants": {"Lu": {"effective_coordination_number": 5.12, "oxygen_bond_angstrom": 2.195, "share_of_its_oxygens_on_Si": 0.63, "share_of_its_oxygens_on_Hf": 0.16}, "Mo": {"effective_coordination_number": 4.2, "oxygen_bond_angstrom": 1.81, "share_of_its_oxygens_on_Si": 0.21, "share_of_its_oxygens_on_Hf": 0.42}}, "Si_O_Si_bridges": 40, "oxygens_on_one_Si": 16, "O_O_bonds": 0}, "structure_from_the_learned_potentials": {"cell_angstrom": [10.5, 10.5, 30.0], "elements": "O O O O Si Si O Si Si Si Si O O Si O O O O Si O O O Si O O O Si Si O Si Si Si Si O O O O Si O O O Si O Si O O O O Si O O O O O O Si Si O Si O O O O O Si O O O O Si O O Hf O O O O O O O O O O O O O O Hf O Hf O Hf O O Hf O O O O O Hf Hf O Hf O O O O O Hf O Hf Hf Hf O Hf O Hf O Hf O O O O O O Hf Hf Hf O Hf O O O Hf Hf Hf O O O O Hf Hf O O O Lu O Mo Lu O O O O O O O O O O Mo O Lu O O Lu O Mo Mo O", "tags": "11100110101111110100100100100100010101110111101110000011010011101010010111211112112221122211221212112121222222211222121212121112221211212112111211111111111111111111111111", "positions_angstrom": [[1.358, 4.79, 11.382], [10.482, 0.037, 12.039], [9.382, 3.209, 12.756], [1.158, 9.436, 7.388], [10.282, 9.322, 8.194], [8.134, 7.206, 11.689], [0.896, 8.078, 12.116], [3.871, 9.848, 6.702], [1.024, 1.029, 11.208], [7.702, 5.45, 6.654], [3.539, 0.325, 9.6], [9.55, 2.704, 16.65], [3.87, 4.925, 13.528], [8.886, 10.284, 12.342], [8.165, 8.893, 11.954], [10.474, 2.188, 10.71], [6.388, 6.367, 6.455], [4.106, 10.376, 11.038], [8.786, 3.986, 9.047], [4.925, 8.612, 6.532], [10.234, 4.633, 9.31], [4.45, 1.598, 9.024], [5.206, 7.167, 7.215], [1.747, 4.809, 14.842], [5.641, 7.363, 8.78], [8.546, 9.056, 5.614], [4.409, 6.374, 12.835], [4.771, 2.083, 7.511], [7.656, 3.997, 5.919], [1.108, 5.294, 9.883], [1.164, 9.407, 5.776], [3.706, 4.853, 8.111], [9.131, 0.048, 6.017], [4.951, 4.956, 9.23], [3.899, 6.18, 7.175], [8.125, 3.436, 10.408], [9.299, 10.493, 7.647], [8.996, 2.475, 11.355], [1.683, 2.764, 17.168], [4.409, 6.426, 11.219], [9.624, 7.906, 7.734], [0.268, 7.864, 10.646], [9.734, 5.255, 15.269], [3.391, 5.005, 15.08], [5.752, 7.632, 18.603], [0.422, 7.996, 5.368], [1.933, 0.65, 9.926], [6.904, 6.556, 10.832], [5.516, 6.304, 10.019], [3.931, 3.467, 7.279], [6.352, 2.299, 7.378], [4.395, 0.877, 6.467], [0.125, 0.099, 5.311], [2.744, 9.601, 5.518], [2.958, 0.962, 19.01], [1.806, 8.148, 13.456], [9.46, 7.758, 6.098], [1.214, 6.921, 9.783], [7.792, 2.586, 6.725], [8.871, 6.288, 5.878], [5.797, 6.609, 13.549], [8.456, 6.432, 13.027], [9.384, 7.061, 10.683], [8.246, 1.367, 5.735], [0.601, 2.039, 16.28], [8.867, 2.793, 7.936], [2.052, 1.692, 12.318], [2.251, 5.004, 8.809], [7.91, 5.144, 8.259], [0.69, 5.99, 15.42], [3.472, 9.816, 8.29], [0.003, 9.248, 9.792], [9.543, 4.661, 17.303], [7.873, 0.82, 19.122], [1.358, 9.538, 24.686], [5.496, 9.725, 20.001], [5.825, 7.013, 16.108], [8.243, 2.592, 20.996], [5.563, 6.172, 20.727], [6.6, 6.04, 24.689], [3.141, 9.425, 21.058], [3.311, 6.31, 16.066], [1.672, 7.788, 22.87], [9.415, 9.543, 24.637], [9.412, 6.047, 24.644], [8.309, 5.94, 20.975], [3.015, 2.608, 21.029], [5.452, 0.79, 24.258], [4.202, 4.298, 22.676], [8.044, 6.044, 23.167], [8.285, 9.588, 21.064], [4.348, 7.793, 20.448], [4.202, 0.791, 22.671], [6.928, 4.292, 22.874], [7.063, 5.99, 19.22], [6.927, 0.792, 22.873], [3.002, 6.08, 20.948], [4.158, 6.05, 24.634], [0.323, 6.337, 20.344], [6.574, 9.773, 16.878], [5.456, 4.292, 24.261], [4.107, 0.685, 20.537], [6.926, 7.792, 22.876], [4.364, 4.348, 20.532], [1.675, 0.79, 22.869], [9.454, 0.792, 22.683], [9.414, 2.542, 24.638], [6.601, 9.542, 24.689], [1.673, 4.294, 22.864], [2.79, 9.54, 23.153], [4.159, 9.543, 24.626], [9.473, 0.844, 20.531], [1.749, 2.516, 19.243], [0.21, 0.79, 24.264], [9.454, 4.294, 22.684], [5.452, 7.791, 24.262], [6.966, 3.8, 15.036], [0.21, 4.291, 24.265], [7.928, 5.785, 17.258], [0.208, 7.789, 24.268], [0.048, 9.499, 19.971], [1.356, 6.037, 24.688], [0.162, 1.135, 18.844], [1.357, 2.544, 24.681], [4.014, 9.033, 16.515], [0.364, 4.293, 18.925], [6.9, 2.626, 19.236], [2.793, 6.042, 23.156], [8.042, 9.542, 23.165], [4.16, 2.543, 24.625], [9.68, 4.235, 20.623], [6.601, 2.542, 24.685], [0.288, 2.535, 20.819], [5.453, 2.334, 20.495], [8.044, 2.542, 23.164], [9.538, 7.878, 20.648], [2.791, 2.543, 23.151], [2.944, 4.308, 19.071], [8.201, 7.76, 19.19], [9.455, 7.789, 22.683], [9.12, 9.45, 17.564], [1.784, 5.953, 19.03], [7.116, 9.422, 18.8], [4.202, 7.79, 22.674], [4.307, 3.966, 15.919], [8.642, 0.116, 13.952], [8.786, 2.332, 14.584], [3.35, 7.224, 18.704], [4.453, 7.502, 17.025], [1.107, 3.541, 12.958], [5.794, 4.39, 19.023], [0.744, 5.964, 17.08], [8.177, 1.094, 11.625], [0.685, 0.4, 16.465], [1.222, 8.465, 17.89], [0.937, 7.37, 14.652], [5.696, 9.752, 14.097], [8.356, 4.131, 19.038], [3.195, 7.346, 13.283], [0.493, 2.27, 14.691], [0.25, 9.875, 17.954], [7.074, 1.314, 15.355], [7.461, 6.169, 14.788], [7.943, 8.328, 15.049], [5.872, 2.241, 17.412], [3.724, 0.305, 13.043], [2.243, 9.638, 13.794], [5.677, 2.664, 15.679], [7.085, 9.839, 15.114], [4.646, 1.754, 14.565]]}, "structure_after_r2SCAN": {"cell_angstrom": [10.5, 10.5, 30.0], "elements": "O O O O Si Si O Si Si Si Si O O Si O O O O Si O O O Si O O O Si Si O Si Si Si Si O O O O Si O O O Si O Si O O O O Si O O O O O O Si Si O Si O O O O O Si O O O O Si O O Hf O O O O O O O O O O O O O O Hf O Hf O Hf O O Hf O O O O O Hf Hf O Hf O O O O O Hf O Hf Hf Hf O Hf O Hf O Hf O O O O O O Hf Hf Hf O Hf O O O Hf Hf Hf O O O O Hf Hf O O O Lu O Mo Lu O O O O O O O O O O Mo O Lu O O Lu O Mo Mo O", "tags": "11100110101111110100100100100100010101110111101110000011010011101010010111211112112221122211221212112121222222211222121212121112221211212112111211111111111111111111111111", "positions_angstrom": [[1.334, 4.773, 11.365], [10.373, 0.071, 12.034], [9.34, 3.292, 12.695], [1.158, 9.436, 7.388], [10.282, 9.322, 8.194], [8.008, 7.294, 11.689], [0.696, 8.1, 12.098], [3.871, 9.848, 6.702], [0.94, 1.015, 11.166], [7.702, 5.45, 6.654], [3.506, 0.338, 9.579], [9.248, 2.768, 16.57], [3.453, 4.91, 13.41], [8.78, 10.346, 12.349], [8.046, 8.979, 11.915], [10.394, 2.171, 10.658], [6.388, 6.367, 6.455], [4.041, 10.37, 11.026], [8.786, 3.986, 9.047], [4.925, 8.612, 6.532], [10.23, 4.614, 9.314], [4.45, 1.598, 9.024], [5.206, 7.167, 7.215], [1.46, 4.845, 14.859], [5.641, 7.363, 8.78], [8.546, 9.056, 5.614], [4.12, 6.33, 12.75], [4.771, 2.083, 7.511], [7.656, 3.997, 5.919], [1.095, 5.283, 9.868], [1.164, 9.407, 5.776], [3.706, 4.853, 8.111], [9.131, 0.048, 6.017], [4.933, 4.953, 9.244], [3.899, 6.18, 7.175], [8.065, 3.469, 10.385], [9.299, 10.493, 7.647], [8.943, 2.517, 11.325], [1.305, 2.943, 17.15], [4.246, 6.451, 11.15], [9.624, 7.906, 7.734], [0.138, 7.847, 10.614], [9.425, 5.286, 15.188], [3.107, 5.095, 15.004], [5.34, 7.839, 18.523], [0.422, 7.996, 5.368], [1.887, 0.656, 9.903], [6.757, 6.606, 10.909], [5.434, 6.326, 10.016], [3.931, 3.467, 7.279], [6.352, 2.299, 7.378], [4.395, 0.877, 6.467], [0.125, 0.099, 5.311], [2.744, 9.601, 5.518], [2.334, 1.084, 18.965], [1.599, 8.181, 13.422], [9.46, 7.758, 6.098], [1.123, 6.907, 9.797], [7.792, 2.586, 6.725], [8.871, 6.288, 5.878], [5.459, 6.45, 13.585], [8.251, 6.599, 13.084], [9.242, 7.066, 10.681], [8.246, 1.367, 5.735], [0.309, 2.098, 16.261], [8.867, 2.793, 7.936], [1.958, 1.672, 12.291], [2.251, 5.004, 8.809], [7.91, 5.144, 8.259], [0.378, 6.034, 15.343], [3.472, 9.816, 8.29], [-0.054, 9.252, 9.796], [9.168, 4.748, 17.198], [7.386, 1.049, 19.04], [0.794, 9.76, 24.572], [4.962, 9.938, 19.874], [5.512, 7.335, 16.007], [7.679, 2.825, 20.92], [5.044, 6.372, 20.618], [6.036, 6.262, 24.575], [2.624, 9.623, 20.956], [3.051, 6.44, 15.928], [1.108, 8.01, 22.755], [8.852, 9.765, 24.522], [8.848, 6.27, 24.529], [7.758, 6.153, 20.862], [2.484, 2.815, 20.928], [4.889, 1.013, 24.143], [3.639, 4.52, 22.562], [7.481, 6.266, 23.053], [7.715, 9.774, 20.911], [3.851, 7.994, 20.333], [3.639, 1.013, 22.557], [6.364, 4.515, 22.759], [6.616, 6.204, 19.078], [6.363, 1.014, 22.759], [2.465, 6.351, 20.847], [3.595, 6.272, 24.52], [-0.217, 6.482, 20.348], [6.297, 9.936, 16.832], [4.893, 4.514, 24.146], [3.573, 0.876, 20.429], [6.363, 8.014, 22.761], [3.875, 4.572, 20.405], [1.112, 1.013, 22.755], [8.891, 1.014, 22.569], [8.85, 2.764, 24.524], [6.038, 9.764, 24.575], [1.109, 4.516, 22.749], [2.227, 9.762, 23.039], [3.596, 9.765, 24.512], [8.94, 1.108, 20.446], [1.25, 2.757, 19.204], [-0.354, 1.012, 24.15], [8.89, 4.516, 22.57], [4.888, 8.013, 24.147], [6.743, 3.899, 14.943], [-0.353, 4.513, 24.15], [7.571, 5.929, 17.153], [-0.356, 8.011, 24.153], [-0.386, 9.821, 20.121], [0.793, 6.259, 24.573], [-0.345, 1.349, 18.802], [0.793, 2.766, 24.566], [3.597, 9.232, 16.46], [-0.093, 4.524, 18.86], [6.401, 2.842, 19.136], [2.229, 6.264, 23.042], [7.479, 9.764, 23.051], [3.596, 2.765, 24.511], [9.169, 4.495, 20.524], [6.037, 2.764, 24.57], [-0.255, 2.786, 20.756], [4.897, 2.554, 20.344], [7.481, 2.764, 23.049], [9.1, 8.109, 20.538], [2.228, 2.765, 23.037], [2.455, 4.553, 19.0], [7.802, 7.956, 19.053], [8.891, 8.011, 22.569], [8.841, 9.756, 17.625], [1.272, 6.242, 18.969], [6.672, 9.632, 18.8], [3.638, 8.012, 22.559], [4.081, 4.086, 15.805], [8.475, 0.182, 13.955], [8.56, 2.451, 14.476], [2.963, 7.361, 18.56], [4.09, 7.695, 16.907], [1.071, 3.533, 12.941], [5.332, 4.614, 18.91], [0.378, 6.078, 16.991], [8.082, 1.177, 11.66], [0.509, 0.468, 16.584], [0.614, 8.398, 18.31], [0.702, 7.403, 14.594], [5.519, 9.785, 14.054], [7.906, 4.285, 18.918], [2.979, 7.374, 13.205], [0.271, 2.255, 14.669], [-0.044, 10.04, 18.09], [6.842, 1.422, 15.269], [7.16, 6.286, 14.788], [7.768, 8.439, 15.109], [5.519, 2.363, 17.302], [3.594, 0.277, 13.013], [2.059, 9.655, 13.788], [5.435, 2.766, 15.552], [6.89, 9.937, 15.092], [4.423, 1.861, 14.432]]}, "run_times": ["melt and quench of 2 cells with the learned potential PET-MAD, 64 runs (170 atoms): 2,502 to 6,261 s each on 4 vCPUs (AMD EPYC, Intel Xeon).", "r²SCAN relaxation, 128 runs (170 atoms): 121 to 1,230 s each on 16 vCPUs (AMD EPYC, Intel Xeon).", "HSE06 single point, 4 runs (170 atoms): 420 to 879 s each on 16 vCPUs (AMD EPYC)."]}